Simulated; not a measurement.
{"formula": "K(O2)F2", "space_group": "C2/m", "property": "effective masses", "method": {"name": "r²SCAN+rVV10 without spin–orbit coupling or phonons, as the bare bands' conductivity masses, averaged over each edge's carriers at 300 K", "program": "The DFT code and BoltzTraP2 26.3.1"}, "notes": ["The layers lie in the ab plane.", "A carrier's mass is the harmonic mean over directions.", "The distance to the next band is the least at one k-point, among the states within 0.1 eV of the edge.", "The moments are held in their order, which a real crystal may have lost at 300 K. Another order, even of nearly the same energy, can halve or double a heavy mass.", "Values are capped at 50 mₑ. A heavier mass is only rough, and the interpolation's noise can make it far too light.", "The remaining notes are on the crystal's structure and ground state.", "Where the moments lie on non-metals, the gap in r²SCAN+rVV10 can be far narrower than a hybrid functional's.", "r²SCAN+rVV10 can choose the wrong magnetic order, or give one to a crystal that really has none."], "caution": "Some of these results are doubtful; see the notes after them.", "structure": {"cell": {"a": 6.445, "b": 4.005, "c": 6.297, "beta": 79.12}, "sites": [["K", "2a", 0, 0, 0], ["O", "4i", 0.409, 0, 0.507], ["F", "4i", 0.302, 0, 0.2189]], "relaxed_in": "r²SCAN+rVV10", "starting_structure": "a calculated one from the Alexandria database"}, "values": {"electron_mass_mₑ": 10, "electron_masses_by_direction_mₑ": {"at 2° from [101]": 3.8, "along b": 46, "along [10−1]": "over 50"}, "electron_mass_within_layers_mₑ": 11, "electron_density_of_states_mass_mₑ": 12, "effective_density_of_conduction_states_at_300_K_per_cm3": 1e+21, "distance_to_the_next_conduction_band_of_its_spin_eV": 0.65, "hole_mass_mₑ": 16, "hole_masses_by_direction_mₑ": {"at 4° from the normal to the ab plane": 10, "along b": 17, "at 4° from a": 34}, "hole_mass_within_layers_mₑ": 23, "hole_density_of_states_mass_mₑ": 18, "effective_density_of_valence_states_at_300_K_per_cm3": 1.9e+21, "distance_to_the_next_valence_band_of_its_spin_eV": 0.03}, "ground_state": {"method": "r²SCAN+rVV10", "program": "dft", "energy_above_hull_meV_per_atom": 54, "magnetic_order": "antiferromagnetic"}, "notes_on_the_results": {"notes": ["Electrons: 3.78 mₑ at 2° from [101], 46.4 along b and 72 along [10−1], with a harmonic mean of 9.99. Within the layers the mass runs from 6.39 mₑ along a to 46.4 along b, with a harmonic mean of 11.2. Their density-of-states mass, with all bands and valleys, is 11.9 mₑ. At the edge's own wavevector, the next band of its spin lies 0.68 eV higher. Among the states within 0.1 eV of the edge, that vertical distance falls to about 0.65 eV.", "The magnetic cell is twice as large as the crystal's primitive cell. That folds the bands, so the next band can be the same one, brought from another wavevector."], "on_the_method": {"known_error": "We have no test on magnets or on bands as narrow as its electrons' and holes', whose masses depend strongly on the functional, and whose real carriers often hop as small polarons."}}, "run_times": {"this_property": ["r²SCAN+rVV10 single point with band energies, 5 runs (10 atoms, 240 k-points, spin-polarised): from 7 s (bands at 14 k-points) to 13 s (bands at 304 k-points) on 16 vCPUs (AMD EPYC), summing to 55 s.", "BoltzTraP2, band interpolation and Boltzmann transport (10 atoms, 10 bands, 373 irreducible k-points): 12 s on 4 vCPUs (Intel Xeon).", "Together these used 15 vCPU-minutes."]}}